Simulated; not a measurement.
{"formula": "InGaMoO6", "space_group": "P4_2nm", "property": "electric field gradients and quadrupole couplings", "method": {"name": "r²SCAN", "program": "dft", "known_error": "In our tests on 74 crystals, 83 quadrupole couplings of various elements lay typically 10% from the measured ones, and within 25% four times in five, though small ones can be far off."}, "notes": ["The gradients are for atoms at rest. Vzz is the tensor's principal value of largest size. A coupling is the size of eQVzz/h, for the isotope's tabulated quadrupole moment Q (Stone, IAEA, INDC(NDS)-0833, 2021). A site's number counts its element's sites in the structure's order.", "Spin–orbit coupling is left out, which can move the gradients at and beside In. In our tests it moved some heavy elements' by next to nothing, and Bi's in Bi₂Se₃ by over half.", "The remaining notes are on the crystal's structure and ground state.", "The gap in r²SCAN is typically 20 to 30% too narrow, by our tests."], "values": {"sites": {"In": {"Vzz_1e21_V_per_m2": -6.05, "asymmetry": 0.78, "isotope": "115In", "quadrupole_coupling_size_MHz": 113, "highest_NQR_line_MHz": 17.9}, "Ga": {"Vzz_1e21_V_per_m2": -1.38, "asymmetry": 0.62, "Vzz_axis": "along c", "isotope": "69Ga", "quadrupole_coupling_size_MHz": 5.69, "highest_NQR_line_MHz": 3.02}, "Mo": {"Vzz_1e21_V_per_m2": 1.67, "asymmetry": 0.59, "isotope": "95Mo", "quadrupole_coupling_size_MHz": 0.889, "highest_NQR_line_MHz": 0.252}, "O1": {"Vzz_1e21_V_per_m2": -4.69, "asymmetry": 0.59, "isotope": "17O", "quadrupole_coupling_size_MHz": 2.9, "highest_NQR_line_MHz": 0.823}, "O2": {"Vzz_1e21_V_per_m2": -5.81, "asymmetry": 0.36, "isotope": "17O", "quadrupole_coupling_size_MHz": 3.6, "highest_NQR_line_MHz": 1.05}, "O3": {"Vzz_1e21_V_per_m2": -5.72, "asymmetry": 0.38, "isotope": "17O", "quadrupole_coupling_size_MHz": 3.54, "highest_NQR_line_MHz": 1.03}}}, "structure": {"cell": {"a": 4.695, "c": 9.202}, "sites": [["In", "2a", 0, 0, 0], ["Ga", "2a", 0, 0, 0.3291], ["Mo", "2a", 0, 0, 0.6673], ["O", "4c", 0.1814, 0.1814, 0.4991], ["O", "4c", 0.204, 0.204, 0.8079], ["O", "4c", 0.2099, 0.2099, 0.1751]], "relaxed_in": "r²SCAN", "starting_structure": "a calculated one from the Alexandria database"}, "ground_state": {"method": "r²SCAN", "program": "dft", "energy_above_hull_meV_per_atom": 91, "magnetic_order": "none"}, "notes_on_the_results": {"notes": ["By Löwdin's projections, Ga's p orbital along the axis of Vzz holds 0.43 electrons, and the two across it 0.42 each on average. These counts move charge from anions to cations, so they compare only between sites with like neighbours, and to about 0.03 electron. In our tests an imbalance of under 0.2 electron followed the gradient poorly."]}, "run_times": {"this_property": ["r²SCAN single point with electric field gradients (18 atoms, 192 k-points): 18 s on 4 vCPUs (AMD EPYC).", "r²SCAN single point (18 atoms, 192 k-points): 28 s on 4 vCPUs (AMD EPYC).", "Together these used 3.1 vCPU-minutes."]}}